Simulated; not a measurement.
{"formula": "Sc6InGa5", "space_group": "Immm", "property": "optical response and colour of a metal", "method": {"name": "r²SCAN", "program": "dft", "known_error": "In our tests on 21 metals, its reflectance near 633 nm missed the measured one by 4 percentage points in the median, but by 19 to 28 in copper, TiN and AuAl₂, and in an earlier test by 38 in VN."}, "notes": ["The spectrum is that of independent particles, without local fields or spin–orbit coupling. The free electrons' damping isn't calculated, but taken as 0.1 eV. The transitions between bands are smeared by 0.1 eV, and their lifetimes, which would smooth peaks and dips, are left out.", "A reflectance is a flat surface's at normal incidence, and the colour is that of its mirror reflection in daylight. They and ε are means over polarisations. The film is free-standing and has that mean ε, and the sunlight is AM1.5G. The sphere is far smaller than the wavelength, and a value for a range is a mean over photon energy.", "The lowest plasmon is taken as the first energy at which ε₁ rises through zero with an ε₂ under 2, or under 5 if that zero is sharp. The strongest peak of energy loss can lie far higher. Over 8 eV ε₁ often grazes zero, so the plasmon can be many eV wide, and another zero could have counted. Its energy hasn't been tested against measurement."], "structure": {"cell": {"a": 4.77, "b": 6.773, "c": 14.304}, "sites": [["Sc", "4g", 0, 0.2617, 0], ["Sc", "8l", 0, 0.2446, 0.3291], ["In", "2b", 0, 0.5, 0.5], ["Ga", "2c", 0.5, 0.5, 0], ["Ga", "4i", 0, 0, 0.1609], ["Ga", "4j", 0.5, 0, 0.3325]], "relaxed_in": "r²SCAN", "starting_structure": "a calculated one from the Alexandria database"}, "values": {"unscreened_plasma_energy_of_free_electrons_eV": 3.48, "least_unscreened_plasma_energy_over_polarisations_eV": 3.25, "polarisation_of_plasmon_and_onset": "none, as they are those of the mean ε", "lowest_plasmon_eV": 14.03, "interband_onset_eV": null, "reflectance_percent": {"450 nm": 57, "550 nm": 58, "633 nm": 59, "650 nm": 59}, "permittivity_at_633_nm": {"ε1": -1.3, "ε2": 26}, "interband_ε2": {"0.5 eV": 17, "0.75 eV": 20, "1 eV": 29, "1.25 eV": 44, "1.5 eV": 36, "2 eV": 25, "3 eV": 15, "5 eV": 8.9}, "plasmonic_quality_−ε1/ε2_at_633_nm": 0.05, "colour_CIELAB": {"L*": 80, "a*": 1, "b*": 1, "C*": 1}, "sunlight_absorbed_by_an_opaque_piece_percent": 42, "daylight_through_a_10_nm_film_percent": 19, "width_of_hyperbolic_range_eV": 0.0, "absorption_of_a_small_sphere_in_water_um2_per_um3": {"400 to 700 nm": 13, "700 to 1350 nm": 3.5}, "mean_interband_ε2_from_800_to_2500_nm": 30}, "ground_state": {"method": "r²SCAN", "program": "dft", "energy_above_hull_meV_per_atom": 64, "magnetic_order": "none"}, "notes_on_the_results": {"notes": ["The free electrons' plasma energy is 3.48 eV (3.6 along a, 3.6 along b and 3.3 along c). The mean ε₁ first rises through zero at 0.57 eV, but with an ε₂ of 25 that is too damped to count as a plasmon. The lowest zero that is sharp, or has little loss, is the plasmon at 14.03 eV.", "Up to 8 eV, the mean ε₂ of the transitions between bands has local peaks of 43 at 1.3 eV and 12 at 5.6 eV. It is already over 1 at 0.3 eV, the lowest energy that is looked at, so no onset is given. A clear window, in which it stays under 1 just above the plasmon, is looked for only where the plasmon lies under 5 eV.", "Between 0.5 and 5 eV, a small sphere of it in water absorbs with its most prominent peak at 4.44 eV, where its cross-section for each volume is 60 μm² per μm³ and ε is −1.1 + 6.7i. The sphere's plasmon needs ε₁ near −3.5 and a small ε₂.", "From 1.60 eV to 1.70 eV, ε₁ is negative for one polarisation and positive for another, and that is the widest of several such stretches. But to count as hyperbolic it has to be larger in size than ε₂ in both, and no such range is 0.05 eV wide. Within that stretch it comes nearest at 1.64 eV, where ε is 0.26 + 32i along a, −0.72 + 32i along b and 0.75 + 32i along c."]}, "run_times": {"this_property": ["r²SCAN single point with independent-particle optics (12 atoms, 243 k-points, 171 bands, k·p interpolation between the k-points): 2.9 min on 4 vCPUs (AMD EPYC)."]}}